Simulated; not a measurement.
{"formula": "Li2PtSi3", "space_group": "P6_3/mmc", "property": "plasma frequency and Fermi velocity", "method": {"name": "r²SCAN", "program": "The DFT code and BoltzTraP2 26.3.1", "known_error": "In our tests on 28 metals, its plasma frequencies missed the measured ones by 13% in the median and were mostly too high, most of all in the magnets Fe and FeSn, at 1.7 and 2.6 times the measured."}, "notes": ["BoltzTraP2 interpolated the bands from 259 irreducible k-points. The sums over the Fermi surface are at 300 K, without spin–orbit coupling. The plasma frequency is Drude's, unscreened. All electrons are taken to have one mean free path λ, which isn't calculated. Correlations that make electrons heavier are left out."], "caution": "Some of these results are doubtful; see the notes after them.", "values": {"plasma_frequency_eV": 1.07, "rms_fermi_velocity_1e5_m_per_s": 4.56, "resistivity_times_mean_free_path_1e-16_ohm_m2": 214, "lowest_plasma_frequency_eV": 1.01, "highest_plasma_frequency_eV": 1.16, "resistivity_times_mean_free_path_along_best_axis_1e-16_ohm_m2": 210, "resistivity_times_mean_free_path_along_worst_axis_1e-16_ohm_m2": 217}, "structure": {"cell": {"a": 5.054, "c": 7.799}, "sites": [["Li", "4f", "1/3", "2/3", 0.0658], ["Pt", "2a", 0, 0, 0], ["Si", "6h", 0.8237, 0.6474, 0.25]], "relaxed_in": "r²SCAN", "starting_structure": "a calculated one from the Open Quantum Materials Database"}, "ground_state": {"method": "r²SCAN", "program": "dft", "energy_above_hull_meV_per_atom": 0, "magnetic_order": "none"}, "notes_on_the_results": {"notes": ["The plasma frequency is 1.01 eV in the ab plane and 1.16 along c, with a root mean square of 1.07. On their own k-mesh, these sums have 0.030 states per eV and atom at the Fermi level.", "The resistivity times λ is 217 × 10⁻¹⁶ Ω m² in the ab plane and 210 along c, with a harmonic mean of 214.", "In this method it has few carriers, whose number rests on a slight overlap of the bands, so these figures are only rough."]}, "run_times": {"this_property": ["r²SCAN single point with band energies (12 atoms, 320 k-points, bands at 48 k-points): 15 s on 4 vCPUs (Intel Xeon).", "r²SCAN single point with band energies, 4 runs (12 atoms, 320 k-points): from 5 s (bands at 259 k-points) to 23 s (bands at 320 k-points) on 16 vCPUs (Intel Xeon), summing to 43 s.", "BoltzTraP2, band interpolation and Boltzmann transport, 3 runs (12 atoms, 5 bands): from 5 s (48 irreducible k-points) to 5 s (259 irreducible k-points) on 4 vCPUs (Intel Xeon), summing to 15 s.", "Together these used 13 vCPU-minutes."]}}